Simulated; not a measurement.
{"material": "amorphous Al₆₄Si₃₆ oxide", "family": "silicate glasses and oxynitrides", "design": {"base": "Si", "second": "Al", "second_percent": 64, "third": null, "third_percent": 0, "fourth": null, "fourth_percent": 0, "nitrogen": 0}, "nominal_atomic_percent": {"Al": 23.88, "O": 62.69, "Si": 13.43}, "method": "One cell of this glass, which learned potentials quenched from the melt and DFT then relaxed. One cell's values scatter about the glass's. Springs kept the hot anions from pairing. So fast a quench leaves more disorder than a real glass has, and the composition may really crystallise or unmix. VASP then calculated the cells in r²SCAN+rVV10 at one k-point, without spin. A cell counts as relaxed if no force is over 0.15 eV/Å. A learned potential proposes how the ions follow a strain or a field, and directions in which it slides are pinned. That can leave one cell's modulus a fifth too high. The moduli are Voigt's averages, an upper bound. Neighbours are counted within 1.32 times the cation's usual distance to its three nearest anions, and their means are over the cations. The mean bond length averages each kind of bond's median. The formation energy is from the elements' crystals and molecules, whose runs had their own cutoff and k-meshes, with no correction. The electrons' responses are plain r²SCAN's. The spectrum is of independent electrons on a finer mesh, with the empty bands raised by HSE06's shift. Tauc's line is fitted where α is 30,000 to 200,000 per cm, and no gap is given where it ends well below the cells' lowest transitions. The index is at 633 nm, from ε∞ in a finite field, with that spectrum's dispersion.", "check_against_measurements": {"summary": "Against measurements on dense films and bulk glasses of oxides and oxynitrides, this method's mean error, and its root-mean-square error in a change, were: density 1% low and 5% (45 cases); Young's modulus 18% low and 21% (29 cases); index 1% high and 3% (34 cases); dielectric constant κ 3% low and 37% (76 cases); Tauc gap 13% low and 23% (31 cases, and 1 with no value). Over amorphous materials of all sorts, they were 1% high and 2% for 50 bond lengths, and 1% high and 13% for 53 coordination numbers. No formation energy or thermal conductivity was compared.", "properties": {"density": {"bar": "met", "least_change_taken_as_resolved": "12%"}, "Young's modulus": {"bar": "missed, with an error in a change of 21% (23% among films), against a bar of 11% and 64% for predicting no change", "least_change_taken_as_resolved": "26%"}, "refractive index": {"bar": "missed, with an error in a change of 4.1% among films, against a bar of 3.5% and 19% for predicting no change", "least_change_taken_as_resolved": "7%"}, "dielectric constant κ": {"bar": "missed, with an error in a change of 37% (45% among films), against a bar of 15% and 90% for predicting no change", "least_change_taken_as_resolved": "45%"}, "Tauc gap": {"bar": "missed, with an error in a change of 23%, against a bar of 9% and 39% for predicting no change", "least_change_taken_as_resolved": "26%"}, "mean bond length": {"bar": "missed, with an error in a change of 2.7% among films, against a bar of 2% and 22% for predicting no change", "least_change_taken_as_resolved": "4%"}, "mean coordination number": {"bar": "missed, with an error in a change of 13% (15% among films), against a bar of 10% and 69% for predicting no change", "least_change_taken_as_resolved": "17%"}}}, "atoms_in_the_cell": {"Al": 24, "O": 62, "Si": 13}, "density_g_per_cm3": 2.864, "youngs_modulus_gpa": 119.481, "mean_coordination": 4.297, "mean_bond_length_angstrom": 1.748, "formation_energy_ev_per_atom": -3.1, "static_dielectric_constant": 6.977, "refractive_index": 1.61, "tauc_gap_ev": 5.964, "bulk_modulus_gpa": 89.214, "shear_modulus_gpa": 46.79, "electronic_dielectric_constant": 2.559, "hse06_gap_between_levels_at_gamma_ev": 5.667, "failures": [], "structure_from_the_learned_potential": {"cubic_cell_side_angstrom": 10.523, "positions_angstrom": {"Al": [[5.066, 0.255, 2.759], [7.962, 7.282, 8.959], [10.5, 6.026, 3.708], [8.741, 1.448, 3.718], [5.477, 1.44, 7.893], [3.011, 8.036, 1.006], [9.858, 5.957, 6.683], [1.887, 10.205, 2.821], [5.789, 6.46, 0.372], [4.776, 5.294, 4.236], [9.444, 10.031, 8.73], [2.006, 9.44, 9.472], [6.712, 9.625, 7.385], [8.379, 7.602, 2.049], [5.295, 3.116, 0.144], [1.158, 8.598, 6.877], [7.659, 4.536, 0.659], [2.948, 2.028, 1.366], [7.77, 7.075, 5.5], [8.422, 1.75, 6.77], [0.421, 3.418, 1.857], [3.121, 5.07, 1.591], [10.347, 5.711, 0.623], [0.529, 7.148, 9.111]], "O": [[10.455, 2.841, 9.121], [6.351, 7.421, 9.599], [2.165, 3.461, 7.991], [7.362, 8.821, 5.847], [3.575, 9.414, 10.492], [0.74, 5.341, 9.412], [7.825, 2.889, 3.732], [0.348, 8.979, 8.694], [5.386, 1.907, 3.141], [2.634, 8.528, 2.748], [5.716, 10.099, 1.251], [8.358, 6.676, 7.292], [3.32, 0.531, 2.327], [6.82, 2.986, 1.275], [5.814, 4.787, 0.067], [2.659, 8.876, 7.891], [0.441, 4.292, 3.683], [2.312, 3.189, 5.382], [6.262, 6.205, 5.51], [1.113, 0.314, 4.177], [4.224, 6.858, 7.194], [9.477, 6.961, 9.981], [2.739, 8.479, 5.582], [5.858, 4.546, 3.135], [0.658, 6.973, 7.294], [0.028, 9.561, 6.058], [1.428, 6.778, 4.253], [4.418, 4.618, 5.814], [9.479, 0.876, 7.772], [1.221, 2.243, 0.641], [3.736, 3.586, 0.965], [10.426, 4.397, 7.034], [9.659, 1.301, 2.233], [4.314, 1.489, 0.128], [6.013, 5.113, 7.934], [1.883, 2.643, 2.773], [9.345, 6.287, 5.019], [5.593, 0.013, 9.009], [7.609, 7.871, 3.658], [1.716, 0.622, 9.317], [4.204, 6.938, 4.039], [8.081, 4.546, 9.451], [9.581, 1.498, 5.31], [4.013, 1.834, 7.102], [5.075, 9.332, 6.843], [8.803, 9.217, 1.447], [7.37, 6.321, 1.3], [9.911, 6.682, 2.185], [9.791, 0.505, 10.289], [0.843, 9.97, 1.462], [1.737, 7.769, 10.337], [4.032, 6.589, 1.085], [6.047, 2.756, 8.99], [8.025, 9.061, 8.495], [1.476, 1.203, 6.629], [6.871, 0.835, 6.937], [1.37, 5.045, 1.365], [7.789, 3.322, 7.087], [9.457, 4.233, 1.165], [5.451, 9.592, 3.968], [7.855, 0.005, 3.832], [3.165, 4.742, 3.38]], "Si": [[7.064, 3.966, 8.356], [0.552, 1.564, 9.842], [9.821, 10.441, 1.363], [5.233, 5.678, 6.678], [4.893, 10.47, 10.464], [2.785, 7.594, 4.151], [1.997, 3.742, 3.954], [6.991, 9.291, 4.285], [6.458, 3.073, 2.916], [0.696, 4.056, 8.375], [2.565, 2.416, 6.792], [0.413, 0.536, 5.604], [3.854, 8.38, 6.876]]}}, "structure_relaxed_by_dft": {"cubic_cell_side_angstrom": 10.515, "positions_angstrom": {"Al": [[5.06, 0.256, 2.761], [7.954, 7.281, 8.96], [10.483, 6.014, 3.704], [8.739, 1.46, 3.718], [5.479, 1.442, 7.884], [3.011, 8.026, 1.002], [9.843, 5.95, 6.68], [1.887, 10.199, 2.818], [5.779, 6.452, 0.374], [4.772, 5.295, 4.226], [9.436, 10.026, 8.724], [2.01, 9.432, 9.462], [6.706, 9.62, 7.389], [8.373, 7.598, 2.048], [5.292, 3.109, 0.145], [1.151, 8.598, 6.875], [7.654, 4.53, 0.665], [2.941, 2.025, 1.356], [7.766, 7.072, 5.493], [8.421, 1.756, 6.761], [0.412, 3.405, 1.857], [3.118, 5.064, 1.588], [10.341, 5.708, 0.626], [0.528, 7.151, 9.102]], "O": [[10.442, 2.844, 9.116], [6.336, 7.411, 9.586], [2.171, 3.454, 7.996], [7.36, 8.818, 5.852], [3.58, 9.401, 10.482], [0.73, 5.344, 9.404], [7.816, 2.897, 3.741], [0.348, 8.979, 8.684], [5.381, 1.903, 3.153], [2.627, 8.52, 2.738], [5.724, 10.097, 1.254], [8.347, 6.673, 7.292], [3.319, 0.529, 2.317], [6.818, 2.971, 1.275], [5.816, 4.78, 0.074], [2.655, 8.866, 7.887], [0.434, 4.28, 3.675], [2.302, 3.186, 5.384], [6.252, 6.206, 5.506], [1.111, 0.313, 4.172], [4.202, 6.841, 7.184], [9.469, 6.96, 9.975], [2.729, 8.472, 5.574], [5.847, 4.546, 3.12], [0.652, 6.968, 7.286], [0.015, 9.549, 6.048], [1.421, 6.768, 4.242], [4.413, 4.608, 5.798], [9.475, 0.88, 7.766], [1.222, 2.24, 0.638], [3.738, 3.579, 0.967], [10.428, 4.392, 7.02], [9.652, 1.314, 2.228], [4.313, 1.484, 0.122], [5.997, 5.1, 7.928], [1.888, 2.635, 2.77], [9.33, 6.275, 5.016], [5.602, 0.011, 8.995], [7.613, 7.87, 3.659], [1.726, 0.623, 9.308], [4.199, 6.936, 4.033], [8.079, 4.55, 9.448], [9.577, 1.507, 5.308], [4.018, 1.827, 7.087], [5.074, 9.314, 6.84], [8.791, 9.213, 1.449], [7.363, 6.32, 1.301], [9.902, 6.678, 2.182], [9.785, 0.506, 10.276], [0.843, 9.967, 1.46], [1.736, 7.767, 10.325], [4.029, 6.58, 1.083], [6.05, 2.748, 8.987], [8.017, 9.059, 8.498], [1.475, 1.194, 6.631], [6.869, 0.838, 6.924], [1.368, 5.036, 1.358], [7.793, 3.329, 7.082], [9.444, 4.232, 1.169], [5.449, 9.584, 3.967], [7.861, 0.012, 3.84], [3.162, 4.738, 3.376]], "Si": [[7.061, 3.965, 8.353], [0.556, 1.563, 9.827], [9.811, 10.438, 1.36], [5.224, 5.668, 6.67], [4.896, 10.456, 10.452], [2.777, 7.588, 4.141], [1.996, 3.734, 3.952], [6.991, 9.288, 4.289], [6.45, 3.071, 2.916], [0.698, 4.057, 8.37], [2.565, 2.409, 6.792], [0.409, 0.536, 5.6], [3.845, 8.369, 6.868]]}}, "run_times": ["melt and quench on the learned potential PET-MAD-S 1.6 (with VASP's single points, to correct its pressure), 6 runs (99 to 102 atoms): 2,758 to 7,194 s each on 4 vCPUs (AMD EPYC, Intel Xeon).", "r²SCAN+rVV10 relaxation in VASP, 6 runs (99 to 102 atoms): 201 to 359 s each on 16 vCPUs (AMD EPYC, Intel Xeon).", "r²SCAN response to a field in VASP, 4 runs (99 to 102 atoms): 758 to 1,826 s each on 16 vCPUs (AMD EPYC).", "r²SCAN+rVV10 force constants in VASP, 4 runs (99 to 102 atoms): 426 to 543 s each on 16 vCPUs (AMD EPYC).", "r²SCAN+rVV10 elastic constants in VASP, 6 runs (99 to 102 atoms): 780 to 1,011 s each on 16 vCPUs (AMD EPYC).", "HSE06 levels in VASP, 4 runs (99 to 102 atoms): 121 to 138 s each on 16 vCPUs (AMD EPYC).", "r²SCAN optical spectrum in VASP, 4 runs (99 to 102 atoms): 314 to 677 s each on 16 vCPUs (AMD EPYC, Intel Xeon)."]}